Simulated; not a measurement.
{"formula": "Au4Ga", "space_group": "Cmmm", "property": "electric field gradients and quadrupole couplings", "method": {"name": "r²SCAN", "program": "dft", "known_error": "These runs use's own PAW data, which differ from the ground state's."}, "notes": ["The gradients are for atoms at rest. Vzz is the tensor's principal value of largest size. A coupling is the size of eQVzz/h, for the isotope's tabulated quadrupole moment Q (Stone, IAEA, INDC(NDS)-0833, 2021). A site's number counts its element's sites in the structure's order.", "Spin–orbit coupling is left out, which can move the gradients at and beside Au. In our tests it moved some heavy elements' by next to nothing, and Bi's in Bi₂Se₃ by over half."], "caution": "Some of these results are doubtful; see the notes after them.", "values": {"sites": {"Au1": {"Vzz_1e21_V_per_m2": 11.0, "asymmetry": 0.19, "Vzz_axis": "along b", "isotope": "197Au", "quadrupole_coupling_size_MHz": 145, "highest_NQR_line_MHz": 72.9}, "Au2": {"Vzz_1e21_V_per_m2": 9.16, "asymmetry": 0.18, "Vzz_axis": "along b", "isotope": "197Au", "quadrupole_coupling_size_MHz": 121, "highest_NQR_line_MHz": 60.9}, "Ga": {"Vzz_1e21_V_per_m2": -4.45, "asymmetry": 0.67, "isotope": "69Ga", "quadrupole_coupling_size_MHz": 18.4, "highest_NQR_line_MHz": 9.86}}}, "structure": {"cell": {"a": 3.955, "b": 11.735, "c": 3.969}, "sites": [["Au", "4i", 0, 0.3475, 0], ["Au", "4j", 0, 0.1476, 0.5], ["Ga", "2a", 0, 0, 0]], "relaxed_in": "r²SCAN", "starting_structure": "a calculated one from the Alexandria database"}, "ground_state": {"method": "r²SCAN", "program": "dft", "energy_above_hull_meV_per_atom": 23, "magnetic_order": "none"}, "notes_on_the_results": {"notes": ["By Löwdin's projections in the DFT code, Au1's d orbitals hold 9.70 electrons, and dxy + dx²−y² − (dxz + dyz)/2 − dz² is −0.01, with z along the axis of Vzz; Au2's d orbitals hold 9.70 electrons, and dxy + dx²−y² − (dxz + dyz)/2 − dz² is −0.02, with z along the axis of Vzz. These counts move charge from anions to cations, so they compare only between sites with like neighbours, and to about 0.03 electron. A positive imbalance makes Vzz more positive, but uneven p orbitals, which aren't counted, often outweigh it.", "The gradient at Au1 and Au2 is less sure than the known error says. Those of linear gold(I) were 11 to 38% too small, and those of square-planar gold(III) up to 1.9 mm/s off, most of all where the measured one is near zero.", "At Ga, a coarser mesh of k-points may change the gradient by up to a quarter, or by 0.04 × 10²¹ V/m² where it is small."]}, "run_times": {"this_property": ["r²SCAN single point with electric field gradients (5 atoms, 4,200 k-points): 89 s on 4 vCPUs (Intel Xeon).", "r²SCAN single point with electric field gradients on a coarser k-mesh as a check (5 atoms, 2,112 k-points): 55 s on 4 vCPUs (Intel Xeon).", "r²SCAN single point (5 atoms, 972 k-points): 38 s on 4 vCPUs (Intel Xeon).", "Together these used 12 vCPU-minutes."]}}